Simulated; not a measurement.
{"formula": "AgInS2", "space_group": "Pna2_1", "property": "point defect", "of": {"defect": "S vacancy", "site": ["S", "4a", 0.0892, 0.1285, 0.3786]}, "method": {"name": "DD-RSH-CAM supercell at one k-point, with the atoms held where r²SCAN left them after a search in PBEsol, and corrected for its size", "program": "VASP 6.6.1, with our DFT code for the band gap and the permittivities, and pydefect 0.10.1 for the correction", "known_error": "Seven anion vacancies' levels were 0.2 eV from measured ones on average."}, "notes": ["Only the nearest neighbours are listed, so longer bonds may be left out.", "The remaining notes are on the crystal's structure and ground state.", "r²SCAN puts Cu's and Ag's filled d levels too high, so such a compound's gap is typically 0.6 to 1.1 eV too narrow, and can close."], "caution": "Some of these results are doubtful; see the notes after them.", "values": {"host_band_gap_eV": 2.11, "stable_charges": [2, 0], "transition_levels": [{"charges": "+2/0", "above_valence_band_eV": 0.92, "below_conduction_band_eV": 1.19}]}, "structure": {"cell": {"a": 7.049, "b": 8.297, "c": 6.744}, "sites": [["Ag", "4a", 0.0883, 0.124, 0], ["In", "4a", 0.0771, 0.6258, -0.0046], ["S", "4a", 0.0719, 0.6217, 0.3637], ["S", "4a", 0.0892, 0.1285, 0.3786]], "relaxed_in": "r²SCAN", "starting_structure": "a measured one from the Crystallography Open Database"}, "ground_state": {"method": "r²SCAN", "program": "our DFT code", "energy_above_hull_meV_per_atom": 0, "magnetic_order": "none"}, "notes_on_the_results": {"notes": ["Charges from +2 to −2 were calculated, in a supercell of 48 atoms whose images lie 9.8 Å apart. There, at one mean-value k-point, away from Γ, VASP relaxed 14 defect structures with PBEsol, and then, with r²SCAN, the best at each charge that the defect held. A relaxation stops, often at its first step in the second functional, once it is predicted to gain under 4 meV more in the first or 8 meV in the second, and that gain is counted. One that runs out of steps may have up to 50 meV left. The size correction (after Kumagai and Oba) uses a static permittivity of 9.1 to 9.7 by axis. Of two sites it is on the one that is lowest at a charge of +2, by 0.24 eV in PBEsol. Its other charges were started only there, and on another site its levels may differ.", "VASP then ran DD-RSH-CAM on five of the defect's structures and on the perfect cell, with the atoms held. Those are the states that were stable in r²SCAN or might become so, and the hybrid hasn't tested any other charge. The valence-band top is the perfect cell's highest level, moved by r²SCAN's step from its k-point to the true top, and the gap of 2.1 eV is DD-RSH-CAM's by our DFT code. DD-RSH-CAM's share of exact exchange falls from 100% at short range to 16% at long range, which is the inverse of the crystal's electronic permittivity, and is half way between at 0.4 Å.", "As the Fermi level rises through the gap, the defect's charge goes from +2 to 0. (+2/0) lies 0.92 eV above the valence-band top and 1.19 eV below the conduction-band bottom. It takes more than one electron at once (negative U), and there the charge +1 lies at most 0.92 eV higher (as 0 with a free hole). No negative state was found to be stable in the gap (though the crossing (0/−1) lies only 0.42 eV inside the conduction band).", "Counting from the valence-band top, the study from r²SCAN's energies, in HSE06's gap of 1.6 eV, has (+2/0) at 0.54 eV. That puts (+2/0) 1.07 eV below HSE06's conduction-band bottom.", "At a charge of +2, one In atom nearby moves 1.0 Å away from the site, and then has 3 S at 2.39 to 2.42 Å, while one other In atom moves 0.9 Å away from the site. At a charge of 0, its 2 nearest In (at first 2.48 Å away) move about 0.45 Å inwards, and its 2 nearest Ag (at first 2.56 Å away) move about 0.65 Å outwards.", "Another form of this crystal is 1 meV per atom lower, so this one may be unstable to a distortion that this supercell can't hold."]}, "run_times": {"this_property": ["Our DFT code, r²SCAN DFPT permittivity and Born charges with their ground state (16 atoms, 72 k-points, 294-point k-mesh for the density and further k-points of its own for the field's response): 2.6 min on 16 vCPUs (AMD EPYC).", "Our DFT code, RPA@r²SCAN dielectric matrix at one q-point with its ground state (16 atoms, 2 k-points, 1,645 empty bands, 150 eV screening cutoff): 31 s on 16 vCPUs (AMD EPYC).", "Our DFT code, DD-RSH-CAM single point (16 atoms, 54 k-points): 4.2 min on 16 vCPUs (AMD EPYC).", "Our DFT code, r²SCAN single point (16 atoms, 36 k-points): 14 s on 4 vCPUs (AMD EPYC).", "Our DFT code, HSE06 single point (16 atoms, 54 k-points): 3.7 min on 16 vCPUs (AMD EPYC).", "Our DFT code, r²SCAN single point with band energies (16 atoms, 54 k-points, bands at 4 k-points): 22 s on 4 vCPUs (AMD EPYC).", "Our DFT code, r²SCAN DFPT Γ-point phonons, permittivity and Born charges with their ground state (16 atoms, 72 k-points, 294-point k-mesh for the density and further k-points of its own for the field's response): 3.9 min on 16 vCPUs (AMD EPYC).", "pydefect, finite-size charge corrections, 20 runs: 1 to 4 s each on 4 vCPUs, summing to 46 s.", "Its runs, timed or not, include those on the perfect crystal, and the semilocal search for the defect's structures."]}}